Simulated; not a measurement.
{"formula": "FePd2Ag", "space_group": "P4/mmm", "property": "magnetic ground state among collinear orders", "method": {"name": "r²SCAN", "program": "dft", "known_error": "On metals of V to Ni other than oxides and halides in our tests, it told rightly whether a magnet has a net moment or is an antiferromagnet in 82 of 96, made strong magnets' net moments 14% too large on average, and gave moments to 13 of 22 that have no magnetic order. Its competing phases and elements may have used any of our builds. Put on one zero, their energies agreed within 0.13 meV per atom in nine of ten, but about one magnetic run in fifty ended in another state."}, "notes": ["The moments are spins alone, and a site's is that within a sphere whose radius is about 0.4 of its atom's shortest bond.", "Moments that are too large can reverse the polarisation's sign, as they do in iron.", "In our tests r²SCAN made most magnetic metals' net moments too large, a few by over half. A weak moment can be several times too large, and even a large one may not be real."], "caution": "Some of these results are doubtful; see the notes after them.", "values": {"magnetic_order": "ferromagnetic", "kind_of_order_is_decided_in_this_method": true, "net_moment_μB_per_formula_unit": 3.89, "magnetisation_T": 0.75, "site_moments_μB": {"Fe": 3.43, "Pd": 0.28}, "spin_polarisation_at_fermi_level_percent": -44, "list_of_orders": [{"order": "parallel spins", "energy_meV_per_magnetic_atom": 0}, {"order": "spins opposed in none of the Fe–Fe pairs at 2.91 Å, none at 4.12 Å and half at 7.11 Å", "energy_meV_per_magnetic_atom": 8.4}, {"order": "spins opposed in none of the Fe–Fe pairs at 2.91 Å, none at 4.12 Å and all at 7.11 Å", "energy_meV_per_magnetic_atom": 16.4}, {"order": "spins opposed in all of the Fe–Fe pairs at 2.91 Å, none at 4.12 Å and none at 7.11 Å", "energy_meV_per_magnetic_atom": 72}]}, "structure": {"cell": {"a": 2.907, "c": 7.122}, "sites": [["Fe", "1a", 0, 0, 0], ["Pd", "2h", 0.5, 0.5, 0.2223], ["Ag", "1b", 0, 0, 0.5]], "relaxed_in": "r²SCAN", "starting_structure": "a calculated one from the Alexandria database"}, "ground_state": {"method": "r²SCAN", "program": "dft", "energy_above_hull_meV_per_atom": 0}, "notes_on_the_results": {"notes": ["By their coarse meshes of k-points, the list's energies can be several meV off.", "The polarisation is averaged over about 0.1 eV, and is negative since it favours the minority spin.", "This is the lowest state found from ten collinear starts. The list's distances and energies, per Fe, are from rougher runs with fewer k-points, on the structure relaxed from parallel spins. With the two compared states relaxed and with the full k-points, the best other state of short period (spins opposed in none of the pairs at 2.91 Å, none at 4.12 Å and all at 7.11 Å) lies 12.4 meV per Fe higher. An order that turns over less often, as with two layers up and two down, or unevenly, as with one spin in four, lies closer to parallel spins, at +6.7 meV per Fe with the full k-points, but isn't counted as the best other state. The list leaves out further states, from +81 up."]}}